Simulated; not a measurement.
{"formula": "Sr2Sb2Te", "space_group": "I4/mmm", "property": "relaxed structure and formation energy", "method": {"name": "r²SCAN+rVV10", "program": "dft"}, "notes": ["A learned potential took the relaxation's first steps, and DFT finished it. No distortion of lower symmetry was looked for, except any that an order of spins or orbitals brings, so the crystal may be unstable against one.", "The values with spin–orbit coupling rest on a further run, with no atom moved. All the others leave it out.", "The hull is built from a list of measured and predicted phases of these elements, in the same method. Most of those were relaxed by a learned potential and then loosely by DFT, which in a few left the potential's cell as it was.", "The states at the Fermi level are averaged over about 0.1 eV.", "The formation energy is relative to fcc Sr (ferromagnetic in r²SCAN+rVV10, unlike the real metal; the moments lower that metal by about 8 meV per Sr atom), rhombohedral Sb and trigonal Te.", "Our list of phases has no other structure of this formula, so none was compared."], "structure": {"cell": {"a": 4.311, "c": 17.824}, "sites": [["Sr", "4e", 0, 0, 0.3971], ["Sb", "4d", 0, 0.5, 0.25], ["Te", "2a", 0, 0, 0]], "relaxed_in": "r²SCAN+rVV10", "before_relaxation": {"source": "a calculated one from the Alexandria database", "space_group": "I4/mmm", "cell": {"a": 4.353, "c": 18.037}, "sites": [["Sr", "4e", 0, 0, 0.3968], ["Sb", "4d", 0, 0.5, 0.25], ["Te", "2a", 0, 0, 0]]}}, "values": {"formation_energy_eV_per_atom": -1.212, "energy_above_hull_meV_per_atom": 95, "cohesive_energy_eV_per_atom": 3.61, "band_gap_eV": 0.0, "states_at_fermi_level_per_eV_per_atom": 0.19, "unenhanced_sommerfeld_coefficient_mJ_per_K2_per_mol_of_atoms": 0.44, "density_g_per_cm3": 5.48, "volume_Å3_per_atom": 33.12, "magnetic_order": "none", "formation_energy_with_spin_orbit_eV_per_atom": -1.209, "band_gap_with_spin_orbit_eV": 0.0, "states_at_fermi_level_with_spin_orbit_per_eV_per_atom": 0.19, "dimensions_of_bonding": 3, "is_polar": false, "nearest_neighbours_Å": {"Sb–Sb": 3.05, "Sr–Sb": 3.39, "Sr–Te": 3.56}, "neighbours": {"Sr": "4 Sb at 3.39 Å, 4 Te at 3.56 Å and 1 Sr at 3.67 Å", "Sb": "4 Sb at 3.05 Å and 4 Sr at 3.39 Å", "Te": "8 Sr at 3.56 Å [TeSr₈ cube]"}, "lowest_mixture_of_other_formulas": [{"formula": "SrSb2", "space_group": "P2_1/m", "share_of_atoms": 0.6, "formation_energy_eV_per_atom": -0.818, "structure_is_from": "the Materials Project"}, {"formula": "SrTe", "space_group": "Fm-3m", "share_of_atoms": 0.4, "formation_energy_eV_per_atom": -2.04, "structure_is_from": "the Materials Project"}], "energy_above_that_mixture_meV_per_atom": 95}, "notes_on_the_results": {"notes": ["Through its 4 Te, Sr shares a face with 1 Sr, edges with 8 Sr, and corners with 8 Sr (Sr–Te–Sr 118 to 180°). That count leaves out Sb.", "No moments survive from a start with parallel spins.", "It has no gap, as the valence and conduction bands overlap, by at least 0.32 eV.", "With spin–orbit coupling it has no gap, as the valence and conduction bands overlap by at least 0.32 eV. Without it there is none, as they overlap by at least 0.32 eV. The two overlaps come from different k-points, so a change in them needn't all be the coupling's."], "on_the_method": {"known_error": "On compounds with a large volume per atom in our tests, it missed measured formation enthalpies by 0.06 eV per atom and volumes by 1.7% on average. Its competing phases and elements may have used any of our builds. Put on one zero, their energies agreed within 0.13 meV per atom in nine of ten, but about one magnetic run in fifty ended in another state."}}, "run_times": {"relaxation_and_ground_state": ["The learned potential PET-MAD, first guess at the structure, which DFT may not use (5 atoms): 16 s on 4 vCPUs (Intel Xeon).", "r²SCAN+rVV10 single point, 4 runs (5 atoms): from 5 s (64 k-points, spin-polarised) to 7 s (243 k-points, spin-polarised, light settings) on 4 vCPUs (AMD EPYC), summing to 25 s.", "r²SCAN+rVV10 relaxation (5 atoms, 243 k-points, 6 steps): 13 s on 4 vCPUs (AMD EPYC).", "r²SCAN+rVV10 single point with band energies, 3 runs (5 atoms, 243 k-points): from 7 s (bands at 22 k-points) to 12 s (bands at 157 k-points) on 4 vCPUs (AMD EPYC), summing to 29 s.", "r²SCAN+rVV10 single point with band energies (5 atoms, 243 k-points, bands at 389 k-points): 8 s on 16 vCPUs (AMD EPYC).", "r²SCAN+rVV10 single point with density of states (5 atoms, 147 k-points, 1,176-point k-mesh for the density of states): 18 s on 4 vCPUs (AMD EPYC).", "r²SCAN+rVV10+SOC single point with density of states (5 atoms, 147 k-points, 1,176-point k-mesh for the density of states): 12 s on 16 vCPUs (AMD EPYC).", "r²SCAN+rVV10+SOC single point with band energies (5 atoms, 147 k-points, bands at 10 k-points): 7 s on 16 vCPUs (AMD EPYC).", "Together these used 14 vCPU-minutes."]}}